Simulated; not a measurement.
{"formula": "KBaB5O9", "space_group": "P2_1/c", "property": "the band gap as a Kohn–Sham gap plus an explicit derivative discontinuity", "method": {"name": "the GLLB-SC potential, starting from the crystal as relaxed in r²SCAN", "program": "GPAW 26.7.0", "in_general": "Kuisma and colleagues' potential (2010) models exact exchange, and jumps when an electron is added. It runs self-consistently on the ground state's structure, in any antiferromagnetic order, without spin–orbit coupling. Against measured gaps (Tran and Blaha's list, 2017), at measured cells, ours err by 0.35 eV without bias for 29 common s–p semiconductors. They average 0.8 eV too high for 19 wide-gap insulators, and 0.9 too low for four copper(I) compounds. GPAW gives the levels and the discontinuity, and our own scripts find the band edges. Any check in JDFTx uses pseudopotentials from an atomic solver of our own, since it can't read GPAW's files."}, "structure": {"cell": {"a": 6.69, "b": 14.509, "c": 8.482, "beta": 104.49}, "sites": [["K", "4e", 0.0335, 0.0856, 0.3411], ["Ba", "4e", 0.4079, 0.7273, 0.4442], ["B", "4e", 0.0457, 0.1537, 0.8599], ["B", "4e", 0.0847, 0.2443, 0.6185], ["B", "4e", 0.2968, 0.5617, 0.729], ["B", "4e", 0.3313, 0.1155, 0.7288], ["B", "4e", 0.42, 0.548, 0.1739], ["O", "4e", 0.0078, 0.1848, 0.0156], ["O", "4e", 0.0147, 0.7305, 0.7604], ["O", "4e", 0.0912, 0.5744, 0.6964], ["O", "4e", 0.2456, 0.1891, 0.6038], ["O", "4e", 0.2595, 0.1299, 0.8733], ["O", "4e", 0.2828, 0.0256, 0.6529], ["O", "4e", 0.361, 0.6356, 0.1486], ["O", "4e", 0.3691, 0.0264, 0.2698], ["O", "4e", 0.4372, 0.6313, 0.7273]], "relaxed_in": "r²SCAN", "starting_structure": "a measured one from the Crystallography Open Database"}, "values": {"band_gap_in_GLLB-SC_in_eV": null, "excess_of_the_least_direct_gap_over_the_band_gap_in_GLLB-SC_in_eV": null}, "notes_on_the_results": {"notes": ["Band gap in GLLB-SC, by GPAW, on the structure that r²SCAN gave: not settled, since the electrons did not reach self-consistency."]}, "run_times": {"this_calculation": ["GPAW, GLLB-SC ground state and band-edge search, with its SCF unconverged (64 atoms, 12 k-points): 97 min on 16 vCPUs (AMD EPYC)."]}}